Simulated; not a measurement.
{"film": "amorphous InGaZnO₄ of low density (5.53 g/cm³)", "defect": "one added F", "series": "Added F atoms in amorphous InGaZnO₄ of low density (5.53 g/cm³), from site to site", "method": "Plane-wave PAW DFT in our DFT code, at the one k-point (¼, ¼, ¼) and at the film's own fixed lattice. r²SCAN found the structures, with the middle of a smooth cutoff at 330 eV in the searches and then at 540 eV. HSE06, DD-PBE0 and HISS are single points at those structures, at 510 eV. DD-PBE0 has 1/ε∞ = 0.292 of exact exchange, by the film's calculated ε∞, and HISS is a double range-separated hybrid. An even number of electrons was relaxed without spin, and then tested for a lower magnetic state in r²SCAN, but not in the hybrids. \"HSE06, relaxed\" is no single point, but has each structure converged again in HSE06. At each charge DFT relaxed starting structures about the site. Where a first round of those gave a form of the wanted sort, with an even number of electrons, a learned potential proposed more. The lowest form of that sort was taken, which needn't be the lowest in the cell. Where hops were searched, it then settled, step by step, into any lower minimum that it reaches with its charge kept, either over less than 0.2 eV or, if that minimum is no hop away, by a way no higher than its lowest hop. The film wasn't annealed about it. Only the ion F⁻ was searched, between the film's atoms or in the place of an O that it pushes out. The first starts lay within about 3.5 Å of the chosen O, and were followed wherever they relaxed to. A formation energy has the Fermi level at the same method's conduction edge, counts F from ½F₂ at rest, and has Kumagai and Oba's correction for a charge's images. The edges are from a 2×2×2 mesh through Γ. Electrons that spread over more than a quarter of the atoms are the band's, and give no value. Atoms' charges and spins, lengths and harmonic wavenumbers are r²SCAN's, the last with all but the defect's own atoms held. A free energy adds the ideal gases, those atoms' modes and an O₂'s spin states, less the chosen O's three modes for each O of the film that those atoms include or replace, and no other change in the film's vibrations or edges. To see whether the glass itself had relaxed, each of r²SCAN's forms was undone and relaxed, which can miss a gain. A form one hop away wasn't, and may include one. It's the end of a hop that was recorded, and others may end lower. In, Ga and Zn count as bonded to O, F or N within 2.65, 2.35 and 2.5 Å, and to Cl within 0.35 more. Two anions are bonded within 2.1 Å, or 2.3 with Cl. A metal's count of O leaves out an added O₂. Its bond to O is broken or made if it passes that length by 0.15 Å on both sides. Coordinates are in Å from the middle of the defect's anions, or from the O that has most of a lone hole, as are a form's distances to the chosen site and to other forms. The film's change leaves out any atom that is added or taken out, with its bonds.", "film's_making": "The film is modelled by 8 cubic, periodic and stoichiometric cells of 168 atoms, with no surface and no hydrogen of their own. A learned potential cooled each from a melt, at 10 K/ps from 1,900 to 700 K, in a swollen box that it then released, which left it less dense, with wider voids. r²SCAN relaxed the cells to zero pressure, though a cube keeps a shear stress of about 1 GPa, and aged them: it put a vacancy (neutral, and +2) or a proton at each O, or a hydride beside each metal atom, relaxed, undid that and relaxed again, and kept any form that was over 0.04 eV lower with no O–O or metal–metal bond. A wider search can still find lower ones. A sputtered or ALD film isn't made so, and its structure may differ.", "known_errors": "At 30 sites of ten such defects in three compositions, r²SCAN's search was repeated with up to twice the starts and other random shakes. Of their 55 forms, 51 kept their energy within 0.05 eV. The other four differed by 0.3 to 0.5 eV (20 to 35% of r²SCAN's mean gap), two each way, so a search can miss a lower form. In cells four times as large, relaxed again in r²SCAN at the lower cutoff and with no new search, 55 formation energies moved by 0.13 eV, and 39 levels by 0.12 (root mean squares; both about 9% of that gap). Those of charged added O, of two holes and of two trapped electrons moved by up to 0.5. At the same structures, 16 r²SCAN levels differed in VASP by 0.04 eV, and 47 formation energies by 0.08 (root mean squares; 3 and 6% of that gap).", "lab_check": "No energy or level of this defect in an amorphous film was compared with a measurement, so those and their trends with composition are unchecked. In crystals, the enthalpies of making ZnF₂ and GaF₃ from their metals' oxides and F₂, with O₂ given off, were compared with measured ones, at 298 K and with r²SCAN's harmonic modes. HSE06's were 2.5% off (0.05 eV for each F; a root mean square), within our bar of 0.2 eV, r²SCAN's and DD-PBE0's 3%, and HISS's 6%. HSE06's gap of amorphous InGaZnO₄ is 21% under measured ones, and DD-PBE0's and HISS's are 8 to 9% over.", "cell": {"atoms": "In24 Ga24 Zn24 O96", "side_Å": 13.11, "film's_density_g/cm³": 5.53}, "site": "cell 1, site 145, an O that was chosen at random, apart from its cell's others", "cell's_gap_eV": {"r²SCAN": 1.36, "HSE06": 2.53, "DD-PBE0": 3.64, "HISS": 3.42, "HSE06, relaxed": 2.61}, "calculated_static_permittivity_in_the_correction": 11.0, "charges": [{"charge": "−1", "starting_structures": "54", "it_is": "a fluoride ion", "its_anions": [{"atom": "F", "its_metals_(and_how_many_O_each_has)": "Zn at 2.02 Å (3 O), In at 2.31 Å (5 O)", "Bader_charge_e": -0.81}], "from_the_chosen_site_Å": 3.68, "film's_change": {"furthest_move": "O by 2.60 Å", "move_over_0.5_Å": "12 O, 2 Ga and 1 In", "bonds_broken": "4 In–O, 4 Ga–O and 1 Zn–O", "bonds_made": "3 In–O, 1 Ga–O and 2 Zn–O"}, "atoms_within_3.5_Å_xyz": "F 0.00 0.00 0.00; Zn -1.22 1.07 -1.20; In -0.20 0.54 2.24; Ga 2.15 -1.08 0.52; Zn 0.68 -0.94 -2.32; O 1.38 -0.82 2.15; O 2.03 -1.71 -1.20; O -0.88 0.12 -2.84; O 1.08 2.14 1.77; O -1.01 2.83 -0.36; O -3.15 0.59 -0.90; O 3.37 0.31 0.23; O -2.06 1.62 2.20; Zn 0.77 3.38 0.06; O 1.81 0.61 -2.91", "its_own_atoms'_wavenumbers_cm⁻¹": [344, 211, 134], "formation_energy_eV": {"r²SCAN": -3.83, "HSE06": -3.88, "DD-PBE0": -4.43, "HISS": -4.7, "HSE06, relaxed": -3.89}, "of_which_the_images'_correction_in_r²SCAN_eV": 0.1, "to_add_for_a_free_energy_eV": {"against": "1 bar of F₂"}}], "note_on_the_runs": "A run of rough relaxations has up to four, with the time of all and the steps of the longest.", "run_times": ["rough r²SCAN relaxations of a search, in our DFT code, 17 runs (168 to 169 atoms): 211 to 1,985 s each on 4 vCPUs (AMD EPYC, Intel Xeon).", "relaxations with a learned potential, and not DFT (169 atoms): 7 s on one shared H100.", "r²SCAN relaxation and single point, in our DFT code, 2 runs (168 to 169 atoms): 159 to 447 s each on 8 vCPUs (AMD EPYC, Intel Xeon).", "single points in HSE06, DD-PBE0, HISS, with the search for lower states, in our DFT code (169 atoms): 45 s on one H100.", "HSE06 relaxation and single point, in our DFT code (169 atoms): 31 s on one H100.", "r²SCAN force constants by finite differences, in our DFT code, 2 runs (168 to 169 atoms): 297 to 652 s each on 8 vCPUs (AMD EPYC, Intel Xeon).", "the molecule F₂ in each method, with its modes, in our DFT code (2 atoms): 455 s on 8 vCPUs (Intel Xeon).", "rough r²SCAN relaxations of a search, in our DFT code (168 atoms): 42 s on 8 vCPUs (AMD EPYC).", "r²SCAN relaxation and single point, in our DFT code (168 atoms): 12 s on one H200.", "single points in HSE06, DD-PBE0, HISS, with the search for lower states, in our DFT code (168 atoms): 39 s on one H200.", "HSE06 relaxation and single point, in our DFT code (168 atoms): 20 s on one H200.", "single points in r²SCAN, HSE06, DD-PBE0, HISS, with the search for lower states, in our DFT code (168 atoms): 120 s on one H200.", "single points in HSE06, with the search for lower states, in our DFT code (168 atoms): 39 s on one H200."]}